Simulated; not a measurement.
{"formula": "Zr5FeSb3", "space_group": "P6_3/mcm", "property": "electron–phonon coupling and superconductivity", "method": {"name": "An attempt at harmonic phonons and their coupling to the electrons by linear response in r²SCAN, without spin–orbit coupling, and then at the isotropic Eliashberg equations, with an assumed μ* of 0.13, the conventional value (arXiv:cond-mat/9604124), which we take at the phonons' root mean square energy", "program": "dft", "known_error": "In our tests on 39 superconductors it gave 0.3 to 5.5 times the measured transition temperature, and typically 1.3 times, on 20 its λ was typically 1.5 times the value inferred from experiment, and a few metals that hardly superconduct, or don't, got transitions of up to 12 K."}, "notes": ["The DFT code relaxed the crystal again in r²SCAN, where its volume is 0.5% smaller and its atoms move by up to 0.16 Å. Linear response gave its harmonic phonons and their coupling to the electrons, on a mesh that stands for a supercell 12 Å wide. The electrons' smearing of 0.4 eV, with which the phonons were calculated, can hide a weak charge-density wave. For the sums over the Fermi surface, the phonons and their coupling were interpolated onto a much denser mesh.", "The remaining notes are on the crystal's structure and ground state.", "r²SCAN puts the magnetic metals Cr, Fe and Co too low in energy beside many of their compounds, so one that has been made can seem unstable, most of all where that element is among its competing phases.", "A non-collinear magnetic order, of which none was calculated, may be lower.", "r²SCAN can give a metal moments that are too large, or that the real one lacks, and can choose the wrong order."], "caution": "Some of these results are doubtful; see the notes after them.", "structure": {"cell": {"a": 8.648, "c": 5.8}, "sites": [["Zr", "4d", "1/3", "2/3", 0], ["Zr", "6g", 0.2626, 0, 0.25], ["Fe", "2b", 0, 0, 0], ["Sb", "6g", 0.615, 0, 0.25]], "relaxed_in": "r²SCAN", "starting_structure": "a calculated one from the Materials Project"}, "values": {"electron_phonon_coupling_lambda": null, "superconducting_temperature_K": null}, "ground_state": {"method": "r²SCAN", "program": "dft", "energy_above_hull_meV_per_atom": 19, "magnetic_order": "antiferromagnetic"}, "notes_on_the_results": {"notes": ["No value is given. The ground state has moments, which a run in PBEsol didn't keep, and this calculation is of the crystal without them.", "The run's numbers follow all the same. They may be far off.", "Coupling: λ = 0.71, with 0.53 states per eV per atom at r²SCAN's Fermi level. The density of states is averaged over much less than 0.1 eV, and a mean over that range differs from it. The phonons that couple have a logarithmic mean of 10.5 meV and a root mean square of 13.8 meV, so λ⟨ω²⟩ = 134 meV². That product goes inversely as the mass of the atoms that move, so it weighs light atoms most, and compares the strength of scattering only between crystals of like masses. The highest phonon is 32.8 meV.", "Phonons under 8.7 meV give half of λ. By wavevector, the 44% of the zone that couples most strongly gives half. The three lowest of the 54 branches give 37%. By the atoms that move, Zr gives 0.41, Fe gives 0.09 and Sb gives 0.21.", "Transition: the isotropic Eliashberg equations give 3.0 K with an assumed repulsion of μ* = 0.13 at the phonons' root mean square energy, 4.1 K with 0.10 and 2.1 K with 0.16. McMillan's formula gives 3.3 K, and Allen and Dynes's 3.4 K.", "The anisotropic equations, which let the gap vary over the Fermi surface as it can in a clean crystal, and follow the density of states away from the Fermi level, give 3.2 K. At a quarter of that temperature, the middle 90% of the states at the Fermi level have gaps of 0.23 to 0.62 meV, a spread of 84% of their mean.", "The coupling makes the electrons 1 + λ = 1.71 times as heavy, and with that their heat capacity over the temperature is γ = 19.18 mJ/(mol K²) per formula unit. The bands alone give a plasma energy of E = 2.4 eV and a Fermi speed of v = 0.29 × 10⁶ m/s, in the mean over directions. Without defects, the London penetration depth is then ħc√(1 + λ)/E = 108 nm. Mitrović's fit gives a superconducting gap of Δ = 0.467 meV for the isotropic transition, and so a coherence length of ħv/(πΔ(1 + λ)) = 77 nm.", "With an eighth of the points on the mesh for the Fermi surface, λ comes out 2% lower, and the transition 0.2 K lower. The full mesh's density of states is within 3% of the converged one. The phonons' own mesh wasn't refined.", "The remaining notes are on the crystal's structure and ground state.", "In its magnetic order, a distortion shifts atoms by up to 0.08 Å, which is averaged out in the structure that is given."]}, "run_times": {"this_property": ["r²SCAN single point (18 atoms, 36 k-points): 17 s on 4 vCPUs (Intel Xeon).", "r²SCAN single point (18 atoms, 324 k-points): 17 s on 16 vCPUs (Intel Xeon).", "r²SCAN relaxation (18 atoms, 175 k-points, 6 steps): 11 s on 16 vCPUs (Intel Xeon).", "r²SCAN DFPT electron–phonon coupling with its ground state, Boltzmann resistivity and Eliashberg equations (18 atoms, 6×6×6 k-mesh, 2×2×2 q-mesh, 14×14×14 fine k- and q-mesh): 33 min on 60 vCPUs (Intel Xeon).", "Together these used 33 vCPU-hours."]}}